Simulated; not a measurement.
{"formula": "Sn5Se4", "space_group": "P2_1/c", "property": "spin–orbit splittings at the band edges", "method": {"name": "r²SCAN with spin–orbit coupling", "program": "dft", "known_error": "In our tests on 11 semiconductors with no atom heavier than tellurium, r²SCAN's split-off energies were typically 5% under the measured ones (in Carrier and Wei, arXiv:cond-mat/0403409), while its gaps are usually too narrow, and its spin splittings have had only one test against measurement (Sakano et al., arXiv:1205.3005)."}, "notes": ["The bands, and so the gap, were made self-consistent with spin–orbit coupling, with no atom moved.", "The crystal has an inversion, which with time reversal keeps every level twofold, so no band's spins are split.", "Coordinates of k are in the reciprocal axes of the conventional cell."], "caution": "The crystal's structure or ground state is in some doubt; see the notes after the results.", "values": {"r²SCAN_gap_without_the_coupling_eV": 0.21, "r²SCAN_gap_with_the_coupling_eV": 0.2, "valence_top_at": "near k = (0.08, 0.28, −0.31)", "conduction_bottom_at": "near k = (0.09, 0, −0.16)", "valence_spin_splitting_meV": 0, "valence_spin_splitting_coefficient_α_eV_Å": 0, "conduction_spin_splitting_meV": 0, "conduction_spin_splitting_coefficient_α_eV_Å": 0}, "structure": {"cell": {"a": 7.654, "b": 5.778, "c": 12.435, "beta": 109.32}, "sites": [["Sn", "2a", 0, 0, 0], ["Sn", "4e", 0.1825, 0.173, 0.7028], ["Sn", "4e", 0.3553, 0.7354, 1.0292], ["Se", "4e", 0.0967, 0.1333, 0.372], ["Se", "4e", 0.4298, 0.6148, 0.343]], "relaxed_in": "r²SCAN+rVV10", "starting_structure": "a calculated one from the Open Quantum Materials Database"}, "ground_state": {"method": "r²SCAN+rVV10", "program": "dft", "energy_above_hull_meV_per_atom": 97, "magnetic_order": "none"}, "notes_on_the_results": {"notes": ["Without the coupling, neither edge is a threefold level that lies clear of the other bands, so no split-off energy is given.", "The remaining notes are on the crystal's structure and ground state.", "The crystal's relaxation moved far from the starting structure.", "In r²SCAN+rVV10, a gap as narrow as this crystal's is often half the real one, or less."]}, "run_times": {"this_property": ["r²SCAN single point, 2 runs (18 atoms): 9 s (18 k-points) and 70 s (80 k-points) on 4 vCPUs (Intel Xeon).", "r²SCAN single point with band energies (18 atoms, 48 k-points, bands at 114 k-points): 33 s on 16 vCPUs (Intel Xeon).", "r²SCAN single point with band energies, 4 runs (18 atoms, 48 k-points): from 18 s (bands at 21 k-points) to 2.0 min (bands at 64 k-points) on 4 vCPUs, summing to 4.1 min.", "r²SCAN+SOC single point with band energies (18 atoms, 36 k-points, with a search for the band edges over many further k-points): 47 s on 16 vCPUs (AMD EPYC).", "Together these used 43 vCPU-minutes."]}}